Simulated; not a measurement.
{"formula": "NpNiSn", "space_group": "Pnma", "property": "Bader charges", "method": {"name": "r²SCAN, with Bader's analysis of the density", "program": "our DFT code", "known_error": "In our tests on over 100 crystals, our DFT code's and VASP's mean charges of an element differed by 0.01 e in the median, and by about 0.3 e at most, in perchlorates, where our DFT code's match a calculation with all the electrons."}, "notes": ["A Bader charge is not an oxidation state: in a salt it's usually smaller, and in an alloy it also counts how the atoms share the space.", "Our own script averages the atoms' charges, and gives any maximum of the density on a bond between two like atoms of a non-metal or metalloid to those atoms.", "Electrons between the atoms, as in an electride, count as an atom's unless the density has a maximum there.", "The values leave out spin–orbit coupling.", "The remaining notes are on the crystal's structure and ground state.", "A partly filled 5f shell has several states in r²SCAN, and a calculation can end in one that is up to 0.1 eV per atom above the lowest, with another gap and another ranking of the magnetic orders. In our tests, r²SCAN's volumes for metals with moments on uranium, plutonium or americium ran from 6% too small to 15% too large.", "The ground state's moments on neptunium are the spins alone, without the orbital moments that spin–orbit coupling brings. The real moments on neptunium, and their order, may be quite different, and in many such metals they vanish.", "DFT can miss strong correlation in the 5f bands of neptunium, so the real states at the Fermi level may be quite different.", "r²SCAN can give a metal moments that are too large, or that the real one lacks, and can choose the wrong order."], "caution": "The crystal's structure or ground state is in some doubt; see the notes after the results.", "structure": {"cell": {"a": 7.557, "b": 4.618, "c": 7.176}, "sites": [["Np", "4c", 0.0319, 0.25, 0.1858], ["Ni", "4c", 0.3223, 0.25, 0.9257], ["Sn", "4c", 0.1807, 0.25, 0.6003]], "relaxed_in": "r²SCAN", "starting_structure": "a calculated one from the Materials Project"}, "values": {"mean_charges_e": {"Np": 1.21, "Ni": -0.72, "Sn": -0.5}, "mean_basin_volumes_Å3": {"Np": 22.6, "Ni": 16.6, "Sn": 23.4}}, "ground_state": {"method": "r²SCAN", "program": "our DFT code", "energy_above_hull_meV_per_atom": 0, "magnetic_order": "antiferromagnetic"}, "notes_on_the_results": {"notes": ["The remaining notes are on the crystal's structure and ground state.", "A distortion to a lower symmetry strains the crystal by up to 0.4% and shifts atoms by up to 0.01 Å, which is averaged out in the structure that is given."]}, "run_times": {"this_property": ["Our DFT code, r²SCAN single point with Bader charges (24 atoms, 192 k-points, spin-polarised): 19 min on 16 vCPUs (AMD EPYC)."]}}